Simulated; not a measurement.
{"title": "On Ru(0001) with an adatom, one Ru atom takes 2 CO", "sort": "ligands on a metal's adatom", "process": "A model of a step in thermal atomic layer etching. Materials and reagents are varied systematically, so this pair needn't be a known or workable etch.", "surface": "Ru(0001) with an adatom. The reacting atom is the added Ru. It starts with 3 Ru as neighbours.", "notation": "Each energy is that of its equation's right side less the left, so it's negative where energy is released. What isn't in square brackets is a gas.", "series": [{"series": "On metals with an adatom, a metal atom takes 2 CO", "what_changes": "the surface", "here": "Ru(0001) with an adatom"}, {"series": "On Ru(0001) with an adatom, one Ru atom takes one CO after another", "what_changes": "their number", "here": 2}], "method": {"slab": "The slab was cut from the crystal at r²SCAN+rVV10's lattice, with 3 atomic layers, of which the lowest is held at the bulk's places. One further atom sits where the crystal would go on. For this record DFT relaxed all but the 25 held atoms of the slab's 76 (Ru₇₆), in a periodic cell of 13.49 by 13.49 Å at 60° (1.57 nm²) that is 25 Å high.", "dft": "Plane-wave PAW DFT in our DFT code, with a cutoff of 570 eV (around which the plane waves fade out), a 3×3 mesh of k-points centred on Γ, Gaussian smearing of 0.1 eV and a dipole correction. Each gas is one molecule in a box, at the same cutoff. Structures were converged on r²SCAN+rVV10's own forces, to 0.03 eV/Å unless a doubt says otherwise, by our optimiser, in which a learned potential only chooses the next point. Each energy is then a single point with a search for lower electronic states, magnetic ones included. The values in rev-vdW-DF2 and RPBE are such single points on r²SCAN+rVV10's structures, and not those methods' own minima or saddles. RPBE has no dispersion term, so can put a state that dispersion binds, as it does a large adsorbed molecule, far too high.", "search": "Each changed surface was searched with the potential PET-MAD-S 1.6, learned from r²SCAN without spin, with D3(BJ) added, in 144 relaxations from random starts, short hot dynamics and ligands placed anew. The lowest forms were then annealed and ranked again by a second learned potential, for further starts. Only forms in which every ligand is whole and bonded to the reacting atom, and no other metal atom has moved by over 1.6 Å, were counted. Each ligand also had to be no more than 0.3 Å further from the adatom than from the terrace, unless DFT left it with a short bond to the adatom. Molecules' shapes and spins were searched with the learned potential OrbMol-v2. DFT relaxed the lowest one or few of each, and its own lowest is given. A lower form may exist.", "crystal": "The bulk crystal is Ru in the space group P6_3/mmc, relaxed in r²SCAN+rVV10, with a 20×20×11 mesh of k-points."}, "known_errors": ["This sort of step hasn't been checked against measurements on surfaces.", "A search with twice the effort and another seed led DFT to a form of one of the changed surfaces over 0.1 eV lower in 11 of 46 repeated cases (by up to 1.33 eV). Those repeats were made without any deeper search. On halides, slabs with 1.5 to 2.1 times the atoms changed 12 cases' energies by 0.076 eV on average (2.1% of their mean size), and by at most 0.22. VASP, on the same structures and where it found the same total moments, changed 26 cases' energies by 0.035 eV on average (1.3% of their mean size), and by at most 0.18. A finer k-mesh changed 24 cases' energies by 0.007 eV on average (0.2% of their mean size), and by at most 0.08.", "Molecules and crystals passed our check of the changes between like cases, against measured or tabulated enthalpies, which include the vibrations that these energies lack. r²SCAN+rVV10's mean errors, with their shares of the enthalpies' mean size, were 0.17 eV (5%) for 19 sublimations of halides, 0.10 eV (9%) for 13 gaseous dimers and adducts, 0.31 eV (33%) for 9 gas reactions that each exchange two to four F for Cl (half of it from InF₃ alone) and 0.33 eV (35%) for 4 reactions that form gaseous acetylacetonates. In the first two groups its values mostly lie above the enthalpies. On r²SCAN+rVV10's structures the four shares were 4, 8, 50 and 52% in HSE06-D3(BJ); 11, 10, 39 and 46% in rev-vdW-DF2; 43, 42, 41 and 53% in RPBE; 4, 5, 35 and 24% in ωB97M-V.", "No carbonyl was checked against measurements, and these methods may all bind CO far too strongly. The hybrids bind two CO to gaseous CoCl₂, NiCl₂ and CuCl 24 to 59% more weakly than r²SCAN+rVV10 does.", "Energies are electronic ones, extrapolated to no smearing, with no zero-point, thermal or entropy terms and no spin–orbit coupling. They hold for this slab and coverage, and the slab's size wasn't varied for this case.", "These are differences between minima. No barrier was calculated, nor any decomposition of the ligands, and each gas is the one written molecule, though some would condense or form larger ones."], "doubts": ["Some of these results are doubtful; see the notes after them."], "values": [{"quantity": "energy to take up the last ligand", "definition": "[the surface with 1 CO on its Ru atom] + CO → [the surface with 2 CO on its Ru atom]", "eV": {"r²SCAN+rVV10": -2.12, "rev-vdW-DF2": -1.95, "RPBE": -1.6}, "agreement": "The 2 methods with dispersion agree on the sign, and span 0.17 eV, or 8% of r²SCAN+rVV10's value. RPBE, without dispersion, has the same sign as r²SCAN+rVV10."}, {"quantity": "energy for the atom to leave with its ligands", "definition": "[the surface with 2 CO on its Ru atom] → [the surface without its Ru atom] + Ru(CO)₂", "eV": {"r²SCAN+rVV10": 4.58, "rev-vdW-DF2": 4.58, "RPBE": 3.19}, "agreement": "The 2 methods with dispersion agree on the sign, and span 0.00 eV, or 0% of r²SCAN+rVV10's value. RPBE, without dispersion, has the same sign as r²SCAN+rVV10."}, {"quantity": "energy of the whole removal from this site", "definition": "[the starting surface] + 2 CO → [the surface without its Ru atom] + Ru(CO)₂", "eV": {"r²SCAN+rVV10": 0.49, "rev-vdW-DF2": 0.78, "RPBE": 0.19}, "agreement": "The 2 methods with dispersion agree on the sign, and span 0.29 eV, or 59% of r²SCAN+rVV10's value. RPBE, without dispersion, has the same sign as r²SCAN+rVV10."}, {"quantity": "energy of the whole removal from the bulk crystal", "definition": "[one Ru atom's share of the bulk crystal] + 2 CO → Ru(CO)₂", "eV": {"r²SCAN+rVV10": 2.22, "rev-vdW-DF2": 2.51, "RPBE": 1.78}, "agreement": "The 2 methods with dispersion agree on the sign, and span 0.29 eV, or 13% of r²SCAN+rVV10's value. RPBE, without dispersion, has the same sign as r²SCAN+rVV10."}], "notes": ["With 2 CO, a ligand lies over 0.3 Å nearer to a terrace atom than to the adatom, but still has a bond to both.", "In rev-vdW-DF2 the atoms' moments differ much from r²SCAN+rVV10's in the starting surface.", "In RPBE the atoms' moments differ much from r²SCAN+rVV10's in the starting surface."], "states": {"about": "All of these are r²SCAN+rVV10's, unless a key names another method. An atom's number is its place in the cell, and a bonded neighbour is any atom within about 1.3 times the sum of the covalent radii. Atoms' moments are Hirshfeld's. Where a molecule has no bound empty level, its LUMO is a state of its box. A d band's centre is taken from 10 eV below the Fermi level to 5 eV above. The dipole is the whole cell's, and is positive where its positive end is on top. Numbers differ from state to state. Positions are those of the reacting atom, its ligands and their bonded neighbours, or of the atoms around a vacancy, with the vacuum along +z.", "each": [{"state": "the starting surface", "formula": "Ru₇₆", "bonded_neighbours_Å": {"Ru76": "Ru69 2.41, Ru64 2.41, Ru68 2.41"}, "bonds_that_tie_it_to_the_surface_Å": {"Ru76": [2.41, 2.41, 2.41]}, "bader_charges_e": {"Ru76": 0.0}, "moments_muB": {"cell": 2.05, "Ru76": 1.57}, "work_function_eV": 4.77, "d_band_centres_from_the_fermi_level_eV": {"Ru76": -1.47}, "dipole_e_Å": 0.26, "positions_Å": "Ru64 10.79 4.57 10.15; Ru68 9.35 7.06 10.15; Ru69 12.23 7.06 10.15; Ru76 10.79 6.23 11.90"}, {"state": "the surface with 1 CO on its Ru atom", "formula": "Ru₇₆CO", "other_starts_relaxed_by_dft_lie_higher_by_eV": [0.0, 0.0, 0.18], "bonded_neighbours_Å": {"Ru76": "C77 2.00, Ru68 2.39, Ru69 2.39, Ru64 2.60"}, "bonds_that_tie_it_to_the_surface_Å": {"Ru76": [2.39, 2.39, 2.6]}, "ligands'_bonds_to_metal_atoms_Å": ["CO: C77–Ru64 2.00, C77–Ru76 2.00"], "rise_from_its_starting_place_Å": 0.06, "bader_charges_e": {"Ru76": 0.14, "C77": 0.74, "sum over the ligands": -0.42}, "work_function_eV": 5.01, "d_band_centres_from_the_fermi_level_eV": {"Ru76": -1.37}, "dipole_e_Å": 0.05}, {"state": "the surface with 2 CO on its Ru atom", "formula": "Ru₇₆C₂O₂", "other_starts_relaxed_by_dft_lie_higher_by_eV": [0.25, 0.26, 0.26], "bonded_neighbours_Å": {"Ru76": "C79 1.87, C77 2.25, Ru69 2.43, Ru68 2.43, Ru64 2.79"}, "bonds_that_tie_it_to_the_surface_Å": {"Ru76": [2.43, 2.43, 2.79]}, "ligands'_bonds_to_metal_atoms_Å": ["CO: C77–Ru64 1.90, C77–Ru76 2.25", "CO: C79–Ru76 1.87"], "rise_from_its_starting_place_Å": 0.16, "bader_charges_e": {"Ru76": 0.3, "C77": 0.74, "C79": 0.9, "sum over the ligands": -0.7}, "work_function_eV": 5.16, "d_band_centres_from_the_fermi_level_eV": {"Ru76": -1.55}, "dipole_e_Å": -0.08, "positions_Å": "Ru64 10.79 4.60 10.24; Ru68 9.36 7.07 10.13; Ru69 12.22 7.07 10.13; Ru76 10.79 6.72 12.06; C77 10.78 4.47 12.13; O78 10.77 4.20 13.28; C79 10.79 8.37 12.93; O80 10.79 9.36 13.51"}, {"state": "CO", "formula": "CO", "bader_charges_e": {"C1": 1.21}}, {"state": "the surface without its Ru atom", "formula": "Ru₇₅", "work_function_eV": 5.07, "dipole_e_Å": 0.0}, {"state": "Ru(CO)₂", "formula": "RuC₂O₂", "other_starts_relaxed_by_dft_lie_higher_by_eV": [0.0, 0.0], "bonded_neighbours_Å": {"Ru1": "C4 1.94, C2 1.94"}, "bader_charges_e": {"Ru1": 0.5, "C2": 0.93, "C4": 0.93}, "moments_muB": {"molecule": 2.0, "Ru1": 1.97}, "homo_lumo_gap_eV": {"r²SCAN+rVV10": 1.23}, "positions_Å": "Ru1 8.50 7.99 8.01; C2 7.03 9.18 8.49; O3 6.17 9.88 8.76; C4 9.96 6.81 7.52; O5 10.82 6.12 7.23"}]}, "notes_on_the_results": {"doubts": ["The program warned of the electronic state or energy of the surface with 1 CO on its Ru atom (unconfirmed state)."]}, "run_times": ["r²SCAN+rVV10 relaxation in our DFT code, with the learned potential PET-MAD choosing the steps, 9 runs (76 to 80 atoms): 628 to 3,548 s each on 32 vCPUs (AMD EPYC, Intel Xeon).", "r²SCAN+rVV10 single point in our DFT code, with a search for lower electronic states, 9 runs (76 to 80 atoms): 625 to 2,818 s each on 32 vCPUs (AMD EPYC).", "rev-vdW-DF2 single point in our DFT code, with a search for lower electronic states (76 atoms): 270 s on 32 vCPUs (AMD EPYC).", "RPBE single point in our DFT code, with a search for lower electronic states (76 atoms): 282 s on 32 vCPUs (AMD EPYC).", "search for low forms with the learned potential PET-MAD and D3(BJ), 3 runs (75 to 80 atoms): 1,035 to 1,202 s each on 16 vCPUs (AMD EPYC).", "anneals by molecular dynamics, and relaxations with a learned potential, and not DFT, 3 runs (75 to 80 atoms): 96 to 162 s each on one shared H100.", "rev-vdW-DF2 single point in our DFT code, with a search for lower electronic states, 3 runs (75 to 80 atoms): 595 to 1,002 s each on 16 vCPUs (AMD EPYC).", "RPBE single point in our DFT code, with a search for lower electronic states, 3 runs (75 to 80 atoms): 503 to 862 s each on 16 vCPUs (AMD EPYC).", "search for a molecule's low forms with the learned potential OrbMol-v2, 2 runs (3 to 5 atoms): 7 to 43 s each on 8 vCPUs (AMD EPYC).", "r²SCAN+rVV10 relaxation of a molecule in our DFT code, with the learned potential OrbMol-v2 choosing the steps, 4 runs (2 to 5 atoms): 11 to 138 s each on 16 vCPUs (AMD EPYC).", "r²SCAN+rVV10 single point of a molecule in our DFT code, with a search for lower electronic states, 4 runs (2 to 5 atoms): 36 to 140 s each on 8 vCPUs (AMD EPYC).", "rev-vdW-DF2 single point of a molecule in our DFT code, with a search for lower electronic states, 2 runs (2 to 5 atoms): 18 to 87 s each on 8 vCPUs (AMD EPYC).", "RPBE single point of a molecule in our DFT code, with a search for lower electronic states, 2 runs (2 to 5 atoms): 11 to 39 s each on 8 vCPUs (AMD EPYC).", "r²SCAN+rVV10 relaxation in our DFT code, with the learned potential PET-MAD choosing the steps (75 atoms): 186 s on 16 vCPUs (AMD EPYC).", "r²SCAN+rVV10 single point in our DFT code, with a search for lower electronic states (75 atoms): 2,138 s on 16 vCPUs (AMD EPYC).", "r²SCAN+rVV10 single point of the bulk crystal in our DFT code, with a search for lower electronic states (2 atoms): 7 s on 16 vCPUs (AMD EPYC).", "rev-vdW-DF2 single point of the bulk crystal in our DFT code, with a search for lower electronic states (2 atoms): 6 s on 16 vCPUs (AMD EPYC).", "RPBE single point of the bulk crystal in our DFT code, with a search for lower electronic states (2 atoms): 5 s on 16 vCPUs (AMD EPYC)."]}